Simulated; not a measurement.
{"formula": "Mg3Ir2Si", "space_group": "Fd-3m", "property": "Mössbauer parameters", "of": {"nucleus": "193Ir"}, "method": {"name": "r²SCAN", "program": "dft", "known_error": "These runs use's own PAW data, which differ from the ground state's."}, "notes": ["Spin–orbit coupling is left out, which can move the gradients at and beside Ir. In our tests it moved some heavy elements' by next to nothing, and Bi's in Bi₂Se₃ by over half.", "The line was fitted to shifts from −2.26 to +0.26 mm/s, so one outside that range may be further off."], "values": {"sites": {"Ir": {"isomer_shift_mm_per_s": 0.3, "quadrupole_splitting_mm_per_s": -2.67, "Vzz_1e21_V_per_m2": -17.3, "asymmetry": 0, "Vzz_axis": "along ⟨111⟩"}}}, "structure": {"origin_choice": 2, "cell": {"a": 11.582}, "sites": [["Mg", "48f", 0.4254, 0.125, 0.125], ["Ir", "32e", 0.2117, 0.2117, 0.2117], ["Si", "16c", 0, 0, 0]], "relaxed_in": "r²SCAN", "starting_structure": "a guess, made by putting other elements into another crystal's structure, and relaxing or resizing it with learned potentials"}, "ground_state": {"method": "r²SCAN", "program": "dft", "energy_above_hull_meV_per_atom": 0, "magnetic_order": "none"}, "notes_on_the_results": {"notes": ["The parameters are for atoms at rest. Velocities are for the γ ray of 73 keV. The splitting has the sign of eQVzz, for the ground level's tabulated quadrupole moment Q of +751 mb (Stone, IAEA, INDC(NDS)-0833, 2021).", "By Löwdin's projections in the DFT code, Ir's d orbitals hold 8.43 electrons, and dxy + dx²−y² − (dxz + dyz)/2 − dz² is +0.01, with z along the axis of Vzz. These counts move charge from anions to cations, so they compare only between sites with like neighbours, and to about 0.03 electron. A positive imbalance makes Vzz more positive, but uneven p orbitals, which aren't counted, often outweigh it.", "The isomer shift is against Ir metal, from the density at the nucleus by a straight line that is fitted to the measured shifts of 7 sites. So few sites make the known error itself unsure, and five of them are complex ions, which we calculated in salts of our own choice."]}, "run_times": {"this_property": ["r²SCAN single point with electric field gradients (24 atoms, 8×8×8 k-mesh): 98 s on 4 vCPUs (Intel Xeon).", "r²SCAN single point with electric field gradients on a coarser k-mesh as a check (24 atoms, 6×6×6 k-mesh): 29 s on 4 vCPUs (Intel Xeon).", "r²SCAN single point (24 atoms, 6×6×6 k-mesh): 87 s on 4 vCPUs (Intel Xeon).", "Together these used 14 vCPU-minutes."]}}